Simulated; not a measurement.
{"step": "CH3NH2* → CH3* + NH2*", "face": "ScSi(010)", "about": "Part of a network of reactions for the thermal atomic layer deposition of ScSi on itself. The slab was cut from the crystal at rev-vdW-DF2's lattice (a = 3.975, b = 9.870, c = 3.658 Å), and is 7.6 Å thick, with its lowest 50% of atoms held and Sc and Si outermost. In rev-vdW-DF2 it had the lowest surface energy of 26 endings of 9 low-index faces that aren't polar, each in its smallest cell, at chemical potentials midway between those of the film's equilibria with its two neighbouring solids. In rev-vdW-DF2's tests of this slab with Cl, CO and an adatom, a finer k-mesh than the energies' moved an energy of adsorption by up to 0.01 eV (0.6%), a wider cell (where the site was the same) by 0.007 eV (0.3%), and more held layers by 0.02 eV (1.1%), where the percentages are of those energies' mean size. Its low work function can bring the program's warning of density in the vacuum, but 7.5 Å more vacuum moved the energies of HN(CH₃)₂, CH₃ and Br by at most 0.001 eV (0.1% of their binding).", "method": "Plane-wave PAW DFT in our DFT code. rev-vdW-DF2 made the structures and vibrations, from starts that learned potentials proposed, and r²SCAN+rVV10, optB88-vdW and RPBE are single points on those structures. optB88-vdW is close kin to rev-vdW-DF2, so their agreement shows little, and RPBE has no dispersion, so it binds large fragments too weakly. A star marks what is adsorbed. Each fragment is alone in its cell on a clean face, where a film that grows is crowded and rough. Energies are electronic, with no zero-point energy unless they say so. The slab is Sc32Si32, with its lowest 32 atoms held, in a cell of 1.16 nm² by 25 Å, with a dipole correction. Its k-mesh is 2×2 shifted for structures and 3×3 for energies, which are extrapolated from a Gaussian smearing of 0.2 eV. Each energy had a search for lower electronic states. rev-vdW-DF2's also tested for a magnet, and the other methods have spin only where it found one. Wavenumbers are with the slab held still, so by the reduced mass the stretch of a bond to one of its atoms is too low, by up to about half where that atom is much the lighter. Reactants and products are each at their lowest found, and apart, from runs that aren't among those timed here. Free molecules and solids were relaxed in rev-vdW-DF2 too, in cells and meshes of their own, and each method has one cutoff for them and the slab. Atoms count as bonded within 1.22 times the sum of their covalent radii plus 0.1 Å, and hollows of different stacking aren't told apart.", "search": "The learned potential PET-MAD began 18 scans and 40 guesses with the bonds half made, and refined the lowest, which it also tried at 24 other places. Another learned potential climbed from 32 copies of the lowest tops. DFT tried 3 of the lowest paths, and a lower one may exist. Moves between sites and conformers are taken to be faster than the step. One calculator jumped between all these structures, which is the likely cause of any warning on its trajectory's energy.", "known_errors": ["Against 15 barriers of small molecules on Ru, Rh, Ir and NiAl, derived from measurements (three are those of functionals that match molecular beams, one of them RPBE), the mean absolute error was 0.41 eV (46% of the mean size) in rev-vdW-DF2, 0.50 (55%) in r²SCAN+rVV10, 0.35 (39%) in optB88-vdW and 0.16 (18%) in RPBE. On average rev-vdW-DF2 put the 7 from the gas 0.56 eV (77%) too low, the 5 splittings on the surface 0.29 eV (31%) too low and the 3 recombinations 0.28 eV (22%) too high. In rev-vdW-DF2, 29 differences between them of over 0.2 eV (0.87 on average) were 58% off, and 86% had the right sign. So rev-vdW-DF2 missed our pass mark (0.2 eV and 25%, with differences under 50% off and 85% right in sign). RPBE met it. Trends between faces are barely tested. No measured case had a halogen, a precursor or a large ligand, or was on Mo or a silicide.", "A random 162 steps were searched again on PET-MAD alone, about three times as hard and from another seed. In rev-vdW-DF2 its top was over 0.1 eV lower (about 14% of a typical barrier) in 24, and that much higher in 11. Only 10 of the lower ones were converged saddles that lead to the products, and those were at most 0.5 eV lower.", "As a test of the program alone, VASP made r²SCAN+rVV10 single points on the same structures for 1099 steps of smaller fragments without spin. Its barriers differed from our DFT code's by a mean 0.004 eV (0.6% of their mean size), and by at most 0.03."], "outcome": "The top is a saddle that was converged on DFT's forces, with a negative curvature along its mode. DFT relaxations from its two sides gave the structures before and after it. Those could stop at 0.05 eV/Å, so either may be a shelf and no true minimum.", "top_above_the_reactants_eV": {"rev-vdW-DF2": 1.4, "r²SCAN+rVV10": 1.37, "optB88-vdW": 1.33, "RPBE": 1.5, "range": "0.17 eV, 12% of their mean size (0.07 eV without RPBE)"}, "top_above_the_free_molecule_eV": {"rev-vdW-DF2": 0.23, "r²SCAN+rVV10": 0.14, "optB88-vdW": 0.12, "RPBE": 0.84, "range": "0.72 eV, 217% of their mean size (0.11 eV without RPBE)", "signs": "agree"}, "reaction_energy_eV": {"rev-vdW-DF2": -1.12, "r²SCAN+rVV10": -1.24, "optB88-vdW": -1.22, "RPBE": -1.04, "range": "0.20 eV, 17% of their mean size (0.12 eV without RPBE)", "signs": "agree"}, "rates": {"about": "By transition-state theory, at kT/h over the highest in free energy of the top and the two sides, with no tunnelling, diffusion or count of equivalent paths. Where two fragments meet, a constant is per site, and is to be multiplied by both coverages. The adsorbate's atoms vibrate harmonically on a rigid slab, with imaginary modes and those under 50 cm⁻¹ raised to that, which understates the entropy of what is loosely bound.", "°C": [200, 300, 400], "forward": {"rev-vdW-DF2_zero_point_change_to_the_top_eV": -0.2, "rev-vdW-DF2_prefactor_over_the_top_at_300_°C_per_s": "2.9e+12", "log10_rate_constant_per_s": {"rev-vdW-DF2": [-0.4, 1.9, 3.6], "r²SCAN+rVV10": [-0.2, 2.2, 3.8], "optB88-vdW": [0.3, 2.5, 4.1], "RPBE": [-1.5, 1.1, 2.9], "range": [1.8, 1.4, 1.2], "range_without_RPBE": [0.7, 0.6, 0.5]}}, "backward": {"rev-vdW-DF2_zero_point_change_to_the_top_eV": -0.01, "rev-vdW-DF2_prefactor_over_the_top_at_300_°C_per_s": "8.5e+12", "log10_rate_constant_per_s": {"rev-vdW-DF2": [-13.9, -9.2, -5.9], "r²SCAN+rVV10": [-14.9, -10.0, -6.5], "optB88-vdW": [-14.2, -9.5, -6.1], "RPBE": [-14.0, -9.3, -6.0], "range": [1.0, 0.8, 0.6], "range_without_RPBE": [1.0, 0.8, 0.6]}}, "from_the_gas": {"about": "Of an ideal gas that is trapped at every collision, and then either leaves or takes this step, on 15 sites a nm².", "collisions_per_site_and_s_at_10_Pa": [14000.0, 13000.0, 12000.0], "log10_chance_per_collision": {"rev-vdW-DF2": [-4.8, -4.4, -4.1], "r²SCAN+rVV10": [-3.9, -3.7, -3.5], "optB88-vdW": [-3.7, -3.5, -3.3], "RPBE": [-11.3, -9.8, -8.7], "range": [7.6, 6.3, 5.4], "range_without_RPBE": [1.1, 0.9, 0.8]}}}, "in_rev-vdW-DF2": {"apart": {"CH3NH2*": "N to 1 Sc", "CH3*": "C to 2 Sc", "NH2*": "N to 2 Sc"}, "along_the_path": {"before": {"eV_against_the_top_on_the_structures_mesh": -1.4, "parting_C1–N5_Å": 1.48, "bonded": "N to 1 Sc"}, "top": {"eV_against_the_top_on_the_structures_mesh": 0.0, "parting_C1–N5_Å": 2.17, "bonded": "C to 1 Sc; H to 1 Sc (×2); N to 1 Sc"}, "after": {"eV_against_the_top_on_the_structures_mesh": -2.52, "parting_C1–N5_Å": 7.21, "bonded": "C to 2 Sc; N to 2 Sc"}}, "at_the_top": {"bonds_to_the_slab_Å": {"C1–Sc(s)": [2.48], "H3–Sc(s)": [2.22], "H4–Sc(s)": [2.22], "N5–Sc(s)": [2.17]}, "own_bonds_Å": {"C1–H2": 1.09, "C1–H3": 1.1, "C1–H4": 1.1, "N5–H6": 1.03, "N5–H7": 1.03}, "bader_charge_e": -0.62, "bader_charges_e": {"C1": -0.23, "H2": 0.04, "H3": 0.0, "H4": 0.0, "N5": -1.09, "H6": 0.32, "H7": 0.32}, "work_function_eV": {"clean": 2.93, "with_it": 2.91}, "d_band_centre_of_the_bonded_atoms_when_clean_eV": 1.38, "moment_of_the_cell_μB": 0.76, "largest_move_of_a_slab_atom_Å": 0.18, "wavenumbers_cm-1": "476i 97 97 147 230 335 363 410 425 596 637 671 746 1404 1419 1477 2855 3036 3149 3344 3439", "structure_Å": "C1 0.00 0.00 2.43; H2 0.13 0.14 3.50; H3 -0.67 0.71 1.93; H4 0.77 -0.61 1.93; N5 -1.47 -1.60 2.27; H6 -0.98 -2.27 2.86; H7 -2.19 -1.16 2.86; Sc(s) 0.59 0.64 0.10; Sc(s) -1.86 -2.02 0.18"}}, "notes": ["The top's structure and vibrations were found without spin. Its single point has spin, which lowers it by 0.02 eV in rev-vdW-DF2.", "No barrier was sought between the gas and its adsorbed state."], "run_times": ["a search for a fragment's poses with the learned potential PET-MAD (71 atoms): 123 s on 16 vCPUs (Intel Xeon).", "a search for a step's saddles with the learned potential PET-MAD (71 atoms): 1,630 s on 16 vCPUs (Intel Xeon).", "rev-vdW-DF2 search for a saddle and its ends in our DFT code, with the learned potential PET-MAD choosing the steps (71 atoms): 737 s on 16 vCPUs (Intel Xeon).", "rev-vdW-DF2 relaxation of a slab in our DFT code (64 atoms): 66 s on 16 vCPUs (Intel Xeon).", "rev-vdW-DF2 single point on a slab in our DFT code, with a search for lower electronic states, 3 runs (64 to 71 atoms): 26 to 561 s each on 16 vCPUs (AMD EPYC, Intel Xeon).", "r²SCAN+rVV10 single point on a slab in our DFT code, with a search for lower electronic states, 2 runs (64 to 71 atoms): 99 to 313 s each on 16 vCPUs (AMD EPYC, Intel Xeon).", "optB88-vdW single point on a slab in our DFT code, with a search for lower electronic states, 2 runs (64 to 71 atoms): 34 to 202 s each on 16 vCPUs (AMD EPYC).", "RPBE single point on a slab in our DFT code, with a search for lower electronic states, 2 runs (64 to 71 atoms): 48 to 184 s each on 16 vCPUs (AMD EPYC, Intel Xeon).", "searches for saddles and their ends with a learned potential, and not DFT (71 atoms): 24 s on one shared H100.", "rev-vdW-DF2 force constants of an adsorbate by finite differences in our DFT code, 2 runs (71 atoms): 203 to 1,000 s each on 16 vCPUs (AMD EPYC, Intel Xeon)."]}